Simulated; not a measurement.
{"formula": "ZnAlSbTe", "space_group": "R3m", "property": "surface energy and band edges", "of": {"face": "(1 1 -2 0)", "termination": "ZnAlSbTe, with ZnAlSbTe at 2.16 Å beneath it as cut"}, "method": {"name": "r²SCAN+rVV10 on a slab, with HSE06 for the band edges that are marked so", "program": "dft", "known_error": "In our tests on ten faces, ionisation energies were on average 0.4 eV off in HSE06 and 0.8 in r²SCAN, and up to 1.1 and 1.7 too low (MgO), and seven faces' affinities 0.3 and 0.4 eV off on average, and up to 0.9 and 1.2; the surface energy is untested."}, "notes": ["The band edges are the crystal's own, and leave out the face's states in the gap.", "The cut breaks 3.8 Al–Sb (2.64 Å) and 3.8 Zn–Te (2.67 Å) bonds per nm², for the two new faces together.", "The slab is bare and stoichiometric. A learned potential (PET-OMat) chose its cut and starting positions, from which r²SCAN+rVV10 relaxed it, with its middle held. A reconstruction may have been missed.", "The remaining notes are on the crystal's structure and ground state.", "The gap in r²SCAN+rVV10 is typically 20 to 30% too narrow, by our tests.", "With spin–orbit coupling a gap in r²SCAN+rVV10 is usually too narrow, so it needn't be nearer the real one than the gap without."], "structure": {"cell": {"a": 4.33, "c": 21.197}, "sites": [["Zn", "3a", 0, 0, 0], ["Al", "3a", 0, 0, 0.4969], ["Sb", "3a", 0, 0, 0.1229], ["Te", "3a", 0, 0, 0.6225]], "relaxed_in": "r²SCAN+rVV10", "starting_structure": "a calculated one from the Alexandria database", "slab": {"atoms": 40, "thickness_A": 21.7, "surface_cell": {"a": 7.5, "b": 7.5, "gamma": 109.5}}}, "values": {"surface_energy_J_per_m2": 0.59, "ionisation_energy_eV": 5.15, "electron_affinity_eV": 3.52, "ionisation_energy_hse06_eV": 5.34, "electron_affinity_hse06_eV": 3.29, "gap_at_face_eV": 1.36, "empty_surface_states_below_conduction_bottom_eV": 0.27, "tensile_surface_stress_averaged_over_directions_N_per_m": 0.4, "outer_atoms_move_out_from_slab_middle_A": {"Zn": -0.55, "Sb": 0.33, "Al": -0.55, "Te": 0.12}}, "ground_state": {"method": "r²SCAN+rVV10", "program": "dft", "energy_above_hull_meV_per_atom": 9, "magnetic_order": "none"}, "notes_on_the_results": {"notes": ["The values leave out spin–orbit coupling, which takes the crystal's gap from 1.63 to 1.41 eV, and can move both band edges."]}, "run_times": {"this_property": ["The learned potential PET-OMat, first guess at the structure, which DFT may not use (4 atoms): 11 s on 4 vCPUs (Intel Xeon).", "The learned potential PET-OMat, screening and relaxations of candidate slabs, 3 runs (at most 128 atoms): from 25 s (1 face) to 2.2 min (12 faces) on 16 vCPUs (AMD EPYC), summing to 3.1 min.", "r²SCAN+rVV10 relaxation in a fixed cell, 4 runs (cell with vacuum): from 33 s (16 atoms, 12 k-points, 5 steps) to 84 s (28 atoms, 9 k-points, 4 steps) on 4 vCPUs, summing to 4.0 min.", "r²SCAN+rVV10 relaxation in a fixed cell, 4 runs (cell with vacuum): from 36 s (16 atoms, 45 k-points, 6 steps) to 65 s (24 atoms, 45 k-points, 5 steps) on 16 vCPUs (AMD EPYC), summing to 3.3 min.", "r²SCAN+rVV10 single point, 13 runs: from 8 s (4 atoms, 108 k-points) to 7.2 min (24 atoms, 104 k-points, cell with vacuum) on 4 vCPUs, summing to 16 min.", "r²SCAN+rVV10 single point, 6 runs (cell with vacuum): from 27 s (24 atoms, 15 k-points) to 2.1 min (24 atoms, 104 k-points) on 16 vCPUs (AMD EPYC), summing to 6.7 min.", "r²SCAN+rVV10 single point with band energies, 2 runs (cell with vacuum): 64 s (40 atoms, 9 k-points, bands at 20 k-points) and 2.5 min (24 atoms, 104 k-points, bands at 35 k-points) on 16 vCPUs (AMD EPYC).", "r²SCAN+rVV10 single point with band energies, 2 runs (4 atoms, bands at 1 k-point): 3 s (108 k-points) and 4 s (64 k-points) on 4 vCPUs.", "HSE06 single point (4 atoms, 108 k-points): 10 s on 16 vCPUs (AMD EPYC).", "HSE06 single point, 3 runs (cell with vacuum): from 5.7 min (28 atoms, 4 k-points) to 7.9 min (16 atoms, 15 k-points) on 16 vCPUs (AMD EPYC), summing to 20 min.", "Together these used 11 vCPU-hours.", "These runs were for 3 cuts of its faces together."]}}